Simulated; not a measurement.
{"material": "amorphous Al₅₁Y₄₉ oxynitride with 43% N", "family": "amorphous high-κ oxides", "design": {"base": "Al", "second": "Y", "second_percent": 49, "third": null, "third_percent": 0, "fourth": null, "fourth_percent": 0, "nitrogen": 43}, "nominal_atomic_percent": {"Al": 22.82, "N": 23.76, "O": 31.49, "Y": 21.93}, "method": "The learned potential PET-MAD-S 1.6 cooled 6 melts of about 98 atoms (starting temperature 3600 to 4100 K) at 78 to 90 K/ps, with its pressure corrected to DFT's, to 45% of their starting temperature, and then to 300 K in a few ps. r²SCAN+rVV10 then relaxed each glass's atoms and volume at 0 K. Springs kept the hot anions from pairing. So fast a quench leaves more disorder than a real glass has, and the composition may really crystallise or unmix. VASP then calculated the cells in r²SCAN+rVV10 at one k-point, without spin. A cell counts as relaxed if no force is over 0.15 eV/Å. A learned potential proposes how the ions follow a strain or a field, and directions in which it slides are pinned. That can leave one cell's modulus a fifth too high. The moduli are Voigt's averages, an upper bound. Neighbours are counted within 1.32 times the cation's usual distance to its three nearest anions, and their means are over the cations. The mean bond length averages each kind of bond's median. The formation energy is from the elements' crystals and molecules, whose runs had their own cutoff and k-meshes, with no correction. The electrons' responses are plain r²SCAN's. The spectrum is of independent electrons on a finer mesh, with the empty bands raised by HSE06's shift. Tauc's line is fitted where α is 30,000 to 200,000 per cm, and no gap is given where it ends well below the cells' lowest transitions. The index is at 633 nm, from ε∞ in a finite field, with that spectrum's dispersion.", "check_against_measurements": {"summary": "Against measurements on dense films and bulk glasses of oxides and oxynitrides, this method's mean error, and its root-mean-square error in a change, were: density 1% low and 5% (45 cases); Young's modulus 18% low and 21% (29 cases); index 1% high and 3% (34 cases); dielectric constant κ 3% low and 37% (76 cases); Tauc gap 13% low and 23% (31 cases, and 1 with no value). Over amorphous materials of all sorts, they were 1% high and 2% for 50 bond lengths, and 1% high and 13% for 53 coordination numbers. No formation energy or thermal conductivity was compared.", "properties": {"density": {"bar": "met", "least_change_taken_as_resolved": "12%"}, "Young's modulus": {"bar": "missed, with an error in a change of 21% (23% among films), against a bar of 11% and 64% for predicting no change", "least_change_taken_as_resolved": "26%"}, "refractive index": {"bar": "missed, with an error in a change of 4.1% among films, against a bar of 3.5% and 19% for predicting no change", "least_change_taken_as_resolved": "7%"}, "dielectric constant κ": {"bar": "missed, with an error in a change of 37% (45% among films), against a bar of 15% and 90% for predicting no change", "least_change_taken_as_resolved": "57%"}, "Tauc gap": {"bar": "missed, with an error in a change of 23%, against a bar of 9% and 39% for predicting no change", "least_change_taken_as_resolved": "26%"}, "mean bond length": {"bar": "missed, with an error in a change of 2.7% among films, against a bar of 2% and 22% for predicting no change", "least_change_taken_as_resolved": "4%"}, "mean coordination number": {"bar": "missed, with an error in a change of 13% (15% among films), against a bar of 10% and 69% for predicting no change", "least_change_taken_as_resolved": "17%"}}}, "density_g_per_cm3": {"mean": 4.272, "standard_error": 0.041, "cells": 6}, "youngs_modulus_gpa": {"mean": 132.523, "standard_error": 6.339, "cells": 6}, "refractive_index": {"mean": 2.091, "standard_error": 0.01, "cells": 4}, "static_dielectric_constant": {"mean": 15.561, "standard_error": 0.784, "cells": 4}, "tauc_gap_ev": {"mean": 3.768, "standard_error": 0.091, "cells": 4}, "mean_coordination": {"mean": 4.973, "standard_error": 0.041, "cells": 6}, "mean_bond_length_angstrom": {"mean": 2.125, "standard_error": 0.007, "cells": 6}, "formation_energy_ev_per_atom": {"mean": -2.626, "standard_error": 0.011, "cells": 6}, "reuss_lower_bound_on_youngs_modulus_gpa": 118.013, "neighbours": {"Al": {"N": {"number": 2.281, "median_distance_angstrom": 1.864}, "O": {"number": 1.778, "median_distance_angstrom": 1.799}}, "N": {"Al": {"number": 2.2, "median_distance_angstrom": 1.864}, "Y": {"number": 2.093, "median_distance_angstrom": 2.369}}, "O": {"Al": {"number": 1.29, "median_distance_angstrom": 1.799}, "Y": {"number": 2.538, "median_distance_angstrom": 2.31}}, "Y": {"N": {"number": 2.271, "median_distance_angstrom": 2.369}, "O": {"number": 3.659, "median_distance_angstrom": 2.31}}}, "spectrum": {"note": "Near and below the gap it includes the defect states that so fast a quench leaves.", "photon_energy_ev": [2.8, 3.3, 3.8, 4.3, 4.8, 5.3, 5.8, 6.3, 6.8], "epsilon_2": [0.0, 0.006, 0.068, 0.324, 0.916, 1.73, 2.431, 3.123, 3.749]}, "notes_on_the_results": {"remarks": ["HSE06's highest filled and lowest empty levels at Γ, which may be a defect's, lie 2.94, 3.62, 3.63, 3.49 eV apart in the cells. It puts the six levels on each side of the gap 0.85 eV further apart, on average, than r²SCAN does.", "Tauc's line is fitted to the cells' mean r²SCAN spectrum of independent electrons, raised by that much, where α is 30,000 to 200,000 cm⁻¹. α first reaches 10,000 cm⁻¹ at 3.95 eV and 100,000 cm⁻¹ at 4.90 eV.", "The cells' own indices are 2.095, 2.107, 2.101, 2.061, and those cells' mean density is 4.285 g/cm³."]}, "run_times": ["melt and quench on the learned potential PET-MAD-S 1.6 (with VASP's single points, to correct its pressure), 6 runs (96 to 103 atoms): 6,403 to 7,623 s each on 4 vCPUs (AMD EPYC).", "r²SCAN+rVV10 relaxation in VASP, 6 runs (96 to 103 atoms): 308 to 1,053 s each on 16 vCPUs (AMD EPYC).", "r²SCAN response to a field in VASP, 4 runs (96 to 103 atoms): 1,475 to 2,536 s each on 16 vCPUs (AMD EPYC).", "r²SCAN+rVV10 force constants in VASP, 4 runs (96 to 103 atoms): 494 to 879 s each on 16 vCPUs (AMD EPYC).", "r²SCAN+rVV10 elastic constants in VASP, 6 runs (96 to 103 atoms): 1,014 to 1,592 s each on 16 vCPUs (AMD EPYC).", "HSE06 levels in VASP, 4 runs (96 to 103 atoms): 113 to 420 s each on 16 vCPUs (AMD EPYC, Intel Xeon).", "r²SCAN optical spectrum in VASP, 4 runs (96 to 103 atoms): 840 to 1,055 s each on 16 vCPUs (AMD EPYC)."]}